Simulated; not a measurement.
{"formula": "EuZn2Sb2", "space_group": "P-3m1", "property": "relaxed structure and formation energy", "method": {"name": "r²SCAN+rVV10", "program": "dft", "known_error": "On compounds with a large volume per atom in our tests, it missed measured formation enthalpies by 0.06 eV per atom and volumes by 1.7% on average. Its competing phases and elements may have used one too. Put on one zero, their energies agreed within 0.13 meV per atom in nine of ten, but about one magnetic run in fifty ended in another state."}, "notes": ["A learned potential took the relaxation's first steps, and DFT finished it. No distortion of lower symmetry was looked for, except any that an order of spins or orbitals brings, so the crystal may be unstable against one.", "The values with spin–orbit coupling rest on a further run, with no atom moved and the spins started along c. All the others leave it out.", "The hull is built from a list of measured and predicted phases of these elements, in the same method. Most of those were relaxed by a learned potential and then loosely by DFT, which in a few left the potential's cell as it was.", "The states at the Fermi level are averaged over about 0.1 eV.", "r²SCAN can make the volume of a compound of divalent Eu 5% too small."], "caution": "Some of these results are doubtful; see the notes after them.", "values": {"formation_energy_eV_per_atom": -0.589, "energy_above_hull_meV_per_atom": 0, "cohesive_energy_eV_per_atom": 2.86, "band_gap_eV": 0.0, "states_at_fermi_level_per_eV_per_atom": 0.12, "unenhanced_sommerfeld_coefficient_mJ_per_K2_per_mol_of_atoms": 0.28, "density_g_per_cm3": 6.75, "volume_Å3_per_atom": 25.88, "magnetic_order": "ferromagnetic", "kind_of_order_is_decided_in_this_method": false, "net_moment_μB_per_formula_unit": 6.98, "formation_energy_with_spin_orbit_eV_per_atom": -0.589, "band_gap_with_spin_orbit_eV": 0.0, "states_at_fermi_level_with_spin_orbit_per_eV_per_atom": 0.18, "dimensions_of_bonding": 3, "is_polar": false, "nearest_neighbours_Å": {"Zn–Sb": 2.69, "Eu–Sb": 3.25}, "neighbours": {"Eu": "6 Sb at 3.25 Å and 6 Zn at 3.73 Å", "Zn": "4 Sb (3 at 2.69 and 1 at 2.77 Å), 3 Zn at 3.30 Å and 3 Eu at 3.73 Å", "Sb": "4 Zn (3 at 2.69 and 1 at 2.77 Å) and 3 Eu at 3.25 Å"}, "lowest_mixture_of_other_formulas": [{"formula": "EuZnSb2", "space_group": "Pnma", "share_of_atoms": 0.743, "formation_energy_eV_per_atom": -0.711, "structure_is_by_analogy": true}, {"formula": "EuZn13", "space_group": "Fm-3c", "share_of_atoms": 0.2, "formation_energy_eV_per_atom": -0.224, "structure_is_from": "the Materials Project"}, {"formula": "ZnSb", "space_group": "Pbca", "share_of_atoms": 0.057, "formation_energy_eV_per_atom": -0.055, "structure_is_from": "the Materials Project"}], "energy_above_that_mixture_meV_per_atom": -13}, "measured": ["The measured magnetic order is antiferromagnetic, at 1.72 K, by magnetometry, on a single crystal (Sprague et al., arXiv:2407.14481, 2024).", "The measured Néel temperature is 13.3 K, by magnetic susceptibility, on a single crystal (Singh et al., arXiv:2402.05237, 2024).", "The measured Weiss temperature is 11.7 K, along c, by magnetic susceptibility, on a single crystal (Singh et al., arXiv:2402.05237, 2024).", "The measured Weiss temperature is 8.2 K, in the basal plane, from the magnetic susceptibility, on a single crystal (Sprague et al., arXiv:2407.14481, 2024).", "The measured valence of the f ion is 2.00, down to 4.2 K, by Mössbauer spectroscopy (Schellenberg et al., Zeitschrift für Anorganische und Allgemeine Chemie, 2010).", "The measured effective moment of the f ion is 7.95 μB, along c, by magnetic susceptibility, on a single crystal (Singh et al., arXiv:2402.05237, 2024).", "The measured effective moment of the f ion is 7.88 μB, in the basal plane, up to 400 K, from the magnetic susceptibility, on a single crystal (Sprague et al., arXiv:2407.14481, 2024).", "The measured hyperfine field of its Eu atoms is 28.5 T (quoted by Bukowski et al., Scientific Reports, 2022).", "A real order can be non-collinear, or repeat over a longer distance than any of the few arrangements that are calculated.", "Measured: band gap 0.45 eV (295 K).", "Measured: saturation moment per atom 1.318 μB (trigonal, single crystal, in a saturating field, 1.72 K, SQUID magnetisation).", "Measured: saturation moment per atom 1.44 μB (trigonal CaAl2Si2-type, single crystal, in a saturating field, 2 K, SQUID magnetometry)."], "structure": {"cell": {"a": 4.486, "c": 7.425}, "sites": [["Eu", "1a", 0, 0, 0], ["Zn", "2d", "1/3", "2/3", 0.3622], ["Sb", "2d", "1/3", "2/3", 0.7348]], "relaxed_in": "r²SCAN+rVV10", "before_relaxation": {"source": "a calculated one from the Materials Project", "space_group": "P-3m1", "cell": {"a": 4.511, "c": 7.523}, "sites": [["Eu", "1a", 0, 0, 0], ["Zn", "2d", "1/3", "2/3", 0.3615], ["Sb", "2d", "1/3", "2/3", 0.7326]]}}, "notes_on_the_results": {"notes": ["The formation energy is relative to distorted bcc Eu (antiferromagnetic in r²SCAN+rVV10), hcp Zn and rhombohedral Sb.", "Learned potentials relaxed some other structures of this formula and put them higher, and DFT didn't calculate them, so one may still be lower. The nearest is in space group Pnma, and is estimated to lie about 35 meV per atom higher.", "The relaxed crystal is itself among the listed phases, one from the Materials Project, and the Materials Project or the COD lists a sample in its space group.", "The magnetic order is undecided, since the lowest states are too close to rank with confidence.", "It has no gap, as the valence and conduction bands overlap, by at least 0.63 eV. r²SCAN puts europium's filled 4f states too high, which often closes a gap, and then makes its magnetic order unreliable. In that functional the crystal's electrons nearly fill whole bands, so the real one may well be a semiconductor.", "With spin–orbit coupling it has no gap, as the valence and conduction bands, of both spins together, overlap by at least 0.51 eV. Without it there is none, as they overlap by at least 0.49 eV. The two overlaps come from different k-points, so a change in them needn't all be the coupling's.", "r²SCAN+rVV10 can choose the wrong magnetic order in a metal."]}, "run_times": {"relaxation_and_ground_state": ["r²SCAN+rVV10 single point, 3 runs (5 atoms, spin-polarised): from 7 s (75 k-points) to 14 s (576 k-points, light settings) on 4 vCPUs (AMD EPYC), summing to 33 s.", "r²SCAN+rVV10 single point, 7 runs (spin-polarised): from 6 s (10 atoms, 225 k-points, light settings) to 20 s (20 atoms, 144 k-points, light settings) on 16 vCPUs (AMD EPYC), summing to 84 s.", "r²SCAN+rVV10 relaxation (5 atoms, 320 k-points, spin-polarised, 5 steps): 10 s on 16 vCPUs (AMD EPYC).", "r²SCAN+rVV10 single point with band energies, 4 runs (5 atoms, 900 k-points, spin-polarised): from 8 s (bands at 9 k-points) to 23 s (bands at 679 k-points) on 16 vCPUs (AMD EPYC), summing to 55 s.", "r²SCAN+rVV10 single point with density of states (5 atoms, 196 k-points, 1,568-point k-mesh for the density of states, spin-polarised): 7 s on 16 vCPUs (AMD EPYC).", "r²SCAN+rVV10+SOC single point with density of states (5 atoms, 196 k-points, 1,568-point k-mesh for the density of states): 52 s on 16 vCPUs (AMD EPYC).", "r²SCAN+rVV10+SOC single point with band energies (5 atoms, 196 k-points, bands at 14 k-points): 38 s on 16 vCPUs (AMD EPYC).", "Together these used 68 vCPU-minutes."]}}